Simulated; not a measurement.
{"film": "amorphous In–Ga–Zn oxide (In:Ga:Zn = 1:2:1)", "defect": "an oxygen vacancy", "method": "Plane-wave PAW DFT in VASP 6.6.1, with the potentials In_d, Ga_d_GW, Zn, O and H, at 450 eV, in a periodic amorphous cell of about 72 metal atoms, made self-consistent at the one k-point (¼, ¼, ¼). Each run begins with a rough one in PBEsol, which in a charged cell gives a BRMIX warning, as it starts from neutral atoms. Every run is a single point at a structure that r²SCAN relaxed in our DFT code, in a cell that a learned potential had quenched. A defect's structure is a minimum from a search about one site. It needn't be the lowest there, nor its charge the stable one. The cell has one defect for about 100 O, and a uniform background cancels any charge. Its O are matched to the perfect film's by the least movement, which also names any vacant site, and a distance from the defect is from the nearest of that site and its H. r²SCAN and LAK are meta-GGAs, and HSE06 is a screened hybrid. A quadrupole coupling, as NMR sees it, is C_Q = eQV_zz/h, where V_zz is the largest principal value in size of the electric field gradient at the nucleus, with the atoms at rest and no spin. η is that tensor's asymmetry, from 0 to 1, and near 1 the sign of C_Q means little. Q is 2.85783 for ²H, −25.58 for ¹⁷O, 772 for ¹¹⁵In, 107 for ⁷¹Ga and 122 for ⁶⁷Zn, in mb (Pyykkö, Mol. Phys. 116, 1328, 2018), the last good to 8%. The cores are frozen, so their polarisation is left out. The atoms described are any H, any hydroxyl's O, the nearest metal to any H on metal and, where electrons are trapped, the nearby metal or pair of metals whose spheres gain most s electrons in r²SCAN. Beside an H, those must also match the metals that hold the electrons in our DFT code. If that leaves no O or no metal, the most changed one is added, which is that within 4 Å whose 1s level the defect moves most, up or down. In, Ga and Zn count as bonded to O within 2.65, 2.35 and 2.5 Å, and to H within 2.45, 2.2 and 2.25, and H to O within 1.3.", "film's_making": "The film is modelled by 8 cubic, periodic and stoichiometric cells of 171 atoms, with no surface and no hydrogen of their own. A learned potential cooled each from a melt, at 10 K/ps from 1,900 to 700 K, at no pressure. r²SCAN relaxed the cells to zero pressure, though a cube keeps a shear stress of about 1 GPa, and aged them: it put a vacancy (neutral, and +2) or a proton at each O, or a hydride beside each metal atom, relaxed, undid that and relaxed again, and kept any form that was over 0.04 eV lower with no O–O or metal–metal bond. A wider search can still find lower ones. A sputtered or ALD film isn't made so, and its structure may differ.", "known_errors": "Against PySCF's r²SCAN with all electrons in 11 small molecules, the gradients at In, Ga and Zn were on average 10 to 12% too small with the usual potentials, and 2 to 4% with semicore ones, which free the next s and p shells. With either they were about 4% too small at O, and 3% too large at H. In four cells of amorphous InGaZnO₄, semicore potentials raised In's by 10%, Ga's by 9% and Zn's by 4%. No value here is corrected for that. In five defects' cells with the usual potentials, a cutoff of 600 eV or four k-points moved an element's in r²SCAN by under 1% on average. No larger cell was tried, and no second code has repeated a film.", "lab_check": "Against seven measured couplings of Zn, Ga and O in crystalline oxides and hydroxides, r²SCAN's median miss was 20%, which misses our bar of 15%, LAK's 20% and HSE06's 18%. r²SCAN's were 20 to 26% too small at three Ga, 43% at the one Zn, and up to 17% too large at three O. With semicore potentials, which we tried afterwards, its median miss was 18%. We found none at In or H, or in a film.", "series": "Quadrupole couplings: oxygen vacancies in amorphous In–Ga–Zn oxide (In:Ga:Zn = 1:2:1)", "cell": {"name": "cell 7, site 159", "atoms_with_no_defect": "In18 Ga36 Zn18 O99", "side_Å": 12.81, "film's_density_g/cm³": 5.66}, "charge": "+2", "metals_about_the_vacant_site_in_the_perfect_film": "Ga2Zn", "atoms_within_4_Å_of_the_defect_or_described_below,_by_their_numbers_in_this_cell,_xyz_in_Å": "the vacant site: 0.00 0.00 0.00; Ga 45: -2.08 -1.09 -0.79; Zn 56: 0.23 -1.98 1.75; O 83: -0.45 2.50 -0.76; O 132: -0.58 -0.41 2.58; Ga 30: 0.90 1.82 -1.76; O 141: 2.00 -1.44 -1.28; O 106: -0.82 -1.92 -1.89; Ga 33: -0.11 2.67 1.07; O 121: 2.37 1.55 -0.84; O 122: -2.92 -0.10 0.56; O 115: -1.38 -2.69 0.48; Ga 40: -2.19 0.41 2.16; O 117: -2.32 0.23 -2.12; O 125: 1.59 2.24 1.71; O 156: -1.64 2.18 2.01; O 161: 0.71 0.78 -3.33; Zn 55: 1.39 -1.23 -3.08; In 15: 3.53 -0.12 -0.76; O 77: 1.74 -3.11 1.02; Ga 20: -0.61 -3.55 -1.00", "nuclei": [{"nucleus": "¹⁷O of atom 83", "is": "the most changed O within 4 Å", "neighbours_(and_how_many_O_each_metal_has)": "Ga at 1.82 Å (4 O), Ga at 1.87 Å (4 O), In at 2.27 Å (6 O)", "from_the_defect_Å": 2.66, "in_the_perfect_film": "Ga at 1.85 Å (4 O), Ga at 1.86 Å (4 O), In at 2.16 Å (6 O)", "moved_from_there_Å": 0.13, "in_the_perfect_film_in_r²SCAN": {"C_Q_MHz": 5.75, "η": 0.38}, "C_Q_MHz": {"r²SCAN": 5.14, "LAK": 4.84, "HSE06": 5.3}, "η": {"r²SCAN": 0.51, "LAK": 0.5, "HSE06": 0.53}}, {"nucleus": "⁷¹Ga of atom 45", "is": "the most changed metal within 4 Å", "neighbours": "O at 1.87, 1.87, 1.89, 2.01 and 2.16 Å; nearest metal Zn at 2.83 Å", "from_the_defect_Å": 2.48, "in_the_perfect_film": "O at 1.84, 1.91, 1.92, 1.97 and 2.14 Å; nearest metal Ga at 2.92 Å", "moved_from_there_Å": 0.62, "in_the_perfect_film_in_r²SCAN": {"C_Q_MHz": 14.8, "η": 0.32}, "C_Q_MHz": {"r²SCAN": 31.9, "LAK": 32.0, "HSE06": 33.1}, "η": {"r²SCAN": 0.69, "LAK": 0.69, "HSE06": 0.7}}], "other_atoms_within_4_Å": {"columns": "the atom (and its neighbours), its distance from the defect in Å, C_Q in MHz in the perfect film in r²SCAN, the same here in r²SCAN, LAK and HSE06, and η here in r²SCAN", "rows": ["Zn 56 (5 O, was 6 O) 2.65 -21.4 -19.2 -19.5 -20.0 0.49", "O 132 (Ga2Zn) 2.67 5.61 5.80 5.43 6.00 0.30", "Ga 30 (4 O) 2.69 -11.0 27.8 27.8 28.9 0.26", "O 141 (InGaZn) 2.78 5.81 4.42 4.07 4.61 0.27", "O 106 (Ga2Zn, was Ga2Zn2) 2.82 1.05 2.02 1.87 2.13 0.55", "Ga 33 (4 O) 2.88 13.2 -10.5 -10.5 -10.9 0.67", "O 121 (InGa2) 2.95 3.84 4.62 4.17 4.89 0.78", "O 122 (Ga3) 2.97 5.75 6.22 5.88 6.39 0.08", "O 115 (Ga3Zn) 3.06 3.41 3.11 3.00 3.14 0.12", "Ga 40 (4 O) 3.10 10.0 10.2 10.2 10.4 0.40", "O 117 (Ga2Zn, was Ga2Zn2) 3.15 3.62 4.62 4.28 4.79 0.50", "O 125 (Ga2Zn) 3.23 5.57 5.50 5.14 5.62 0.65", "O 156 (Ga2Zn) 3.39 5.39 5.58 5.15 5.79 0.53", "O 161 (Ga2Zn2) 3.50 -4.20 -2.87 -2.89 -2.89 0.18", "Zn 55 (4 O) 3.59 -36.7 -35.7 -36.1 -37.5 0.20", "In 15 (5 O) 3.61 -84 -105 -104 -110 0.59", "O 77 (InGa2Zn) 3.70 1.06 1.43 1.32 1.51 0.63", "Ga 20 (4 O) 3.74 -20.8 -22.8 -22.8 -23.8 0.66"]}, "run_times": ["r²SCAN ground state, with core levels and field gradients, in VASP, 2 runs (170 to 171 atoms): 662 to 794 s each on 16 vCPUs (AMD EPYC).", "LAK ground state, with core levels and field gradients, in VASP (170 atoms): 914 s on 16 vCPUs (Intel Xeon).", "HSE06 ground state, with core levels and field gradients, in VASP (170 atoms): 3,705 s on 16 vCPUs (AMD EPYC)."]}